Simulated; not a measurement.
{"material": "amorphous Hf₅₆Si₃₉Y₅ oxide", "family": "amorphous high-κ oxides", "design": {"base": "Hf", "second": "Y", "second_percent": 5, "third": "Si", "third_percent": 39, "fourth": null, "fourth_percent": 0, "nitrogen": 0}, "nominal_atomic_percent": {"Hf": 18.82, "O": 66.39, "Si": 13.11, "Y": 1.68}, "method": "One cell of this glass, which learned potentials quenched from the melt and DFT then relaxed. One cell's values scatter about the glass's. Springs kept the hot anions from pairing. So fast a quench leaves more disorder than a real glass has, and the composition may really crystallise or unmix. VASP then calculated the cells in r²SCAN+rVV10 at one k-point, without spin. A cell counts as relaxed if no force is over 0.15 eV/Å. A learned potential proposes how the ions follow a strain or a field, and directions in which it slides are pinned. That can leave one cell's modulus a fifth too high. The moduli are Voigt's averages, an upper bound. Neighbours are counted within 1.32 times the cation's usual distance to its three nearest anions, and their means are over the cations. The mean bond length averages each kind of bond's median. The formation energy is from the elements' crystals and molecules, whose runs had their own cutoff and k-meshes, with no correction. The electrons' responses are plain r²SCAN's. The spectrum is of independent electrons on a finer mesh, with the empty bands raised by HSE06's shift. Tauc's line is fitted where α is 30,000 to 200,000 per cm, and no gap is given where it ends well below the cells' lowest transitions. The index is at 633 nm, from ε∞ in a finite field, with that spectrum's dispersion.", "check_against_measurements": {"summary": "Against measurements on dense films and bulk glasses of oxides and oxynitrides, this method's mean error, and its root-mean-square error in a change, were: density 1% low and 5% (45 cases); Young's modulus 18% low and 21% (29 cases); index 1% high and 3% (34 cases); dielectric constant κ 3% low and 37% (76 cases); Tauc gap 13% low and 23% (31 cases, and 1 with no value). Over amorphous materials of all sorts, they were 1% high and 2% for 50 bond lengths, and 1% high and 13% for 53 coordination numbers. No formation energy or thermal conductivity was compared.", "properties": {"density": {"bar": "met", "least_change_taken_as_resolved": "12%"}, "Young's modulus": {"bar": "missed, with an error in a change of 21% (23% among films), against a bar of 11% and 64% for predicting no change", "least_change_taken_as_resolved": "26%"}, "refractive index": {"bar": "missed, with an error in a change of 4.1% among films, against a bar of 3.5% and 19% for predicting no change", "least_change_taken_as_resolved": "7%"}, "dielectric constant κ": {"bar": "missed, with an error in a change of 37% (45% among films), against a bar of 15% and 90% for predicting no change", "least_change_taken_as_resolved": "57%"}, "Tauc gap": {"bar": "missed, with an error in a change of 23%, against a bar of 9% and 39% for predicting no change", "least_change_taken_as_resolved": "26%"}, "mean bond length": {"bar": "missed, with an error in a change of 2.7% among films, against a bar of 2% and 22% for predicting no change", "least_change_taken_as_resolved": "4%"}, "mean coordination number": {"bar": "missed, with an error in a change of 13% (15% among films), against a bar of 10% and 69% for predicting no change", "least_change_taken_as_resolved": "17%"}}}, "atoms_in_the_cell": {"Hf": 19, "O": 67, "Si": 13, "Y": 2}, "density_g_per_cm3": 6.396, "youngs_modulus_gpa": 111.374, "mean_coordination": 5.353, "mean_bond_length_angstrom": 1.982, "formation_energy_ev_per_atom": -3.405, "static_dielectric_constant": 12.494, "refractive_index": 1.856, "tauc_gap_ev": 5.804, "bulk_modulus_gpa": 94.456, "shear_modulus_gpa": 42.722, "electronic_dielectric_constant": 3.365, "hse06_gap_between_levels_at_gamma_ev": 5.638, "failures": [], "structure_from_the_learned_potential": {"cubic_cell_side_angstrom": 10.954, "positions_angstrom": {"Hf": [[5.904, 2.262, 10.749], [4.683, 7.571, 7.315], [0.79, 2.673, 8.46], [0.295, 10.224, 7.876], [1.885, 3.06, 3.676], [5.944, 5.411, 9.239], [10.34, 1.199, 5.495], [4.29, 4.261, 1.582], [8.604, 1.425, 8.199], [1.544, 6.166, 3.218], [3.371, 9.053, 2.626], [7.298, 5.635, 6.427], [5.564, 10.205, 4.841], [10.758, 4.73, 6.122], [6.102, 7.677, 1.742], [3.571, 4.755, 6.488], [2.575, 0.091, 5.874], [0.141, 9.471, 3.753], [0.051, 10.882, 0.045]], "O": [[4.512, 0.519, 6.479], [5.24, 4.211, 10.66], [2.359, 2.133, 9.504], [5.988, 0.948, 3.647], [3.074, 6.933, 6.251], [8.656, 4.406, 5.341], [8.144, 5.131, 10.018], [2.34, 1.298, 4.407], [3.582, 9.795, 4.601], [1.006, 9.845, 9.6], [9.337, 3.762, 0.902], [0.273, 2.947, 5.032], [8.074, 7.503, 5.77], [6.798, 0.634, 0.588], [0.709, 6.701, 7.176], [6.661, 6.915, 10.785], [4.504, 3.041, 6.795], [8.414, 1.696, 5.243], [9.25, 6.811, 0.751], [5.795, 9.06, 6.48], [6.562, 7.016, 7.982], [4.12, 3.041, 3.325], [8.684, 2.699, 3.035], [6.832, 1.369, 7.26], [0.049, 5.555, 4.403], [7.529, 9.677, 4.403], [5.407, 9.218, 3.008], [9.963, 0.206, 3.685], [10.506, 0.968, 9.236], [9.371, 10.906, 7.029], [3.613, 10.773, 10.306], [5.134, 5.949, 1.886], [1.559, 9.765, 2.451], [10.468, 3.77, 9.556], [1.541, 4.111, 7.246], [5.367, 5.818, 5.939], [3.993, 2.1, 0.613], [0.38, 2.799, 2.392], [9.542, 8.299, 3.575], [8.204, 10.548, 9.471], [5.132, 1.736, 9.025], [10.127, 8.552, 7.606], [2.384, 4.592, 2.15], [3.961, 8.415, 8.958], [0.77, 6.928, 1.56], [3.181, 7.273, 3.153], [8.736, 7.565, 9.218], [0.544, 10.402, 5.487], [0.111, 7.009, 9.799], [9.609, 1.116, 1.18], [6.08, 2.988, 1.84], [7.521, 9.277, 1.037], [6.532, 3.386, 4.401], [6.819, 4.366, 7.861], [10.471, 9.076, 0.685], [4.294, 8.645, 0.733], [9.937, 2.63, 7.222], [7.967, 2.613, 9.86], [1.993, 9.168, 7.012], [4.22, 5.687, 8.303], [7.223, 7.21, 3.276], [2.517, 4.68, 4.77], [5.941, 9.631, 9.86], [1.243, 1.05, 7.155], [1.634, 0.869, 0.692], [9.48, 5.8, 7.491], [1.148, 7.908, 4.763]], "Si": [[4.354, 9.351, 10.194], [5.648, 2.514, 3.347], [2.897, 1.233, 10.721], [9.856, 2.591, 1.88], [8.113, 8.117, 4.263], [8.129, 3.094, 4.53], [8.243, 6.701, 10.482], [5.251, 1.725, 7.399], [7.186, 10.231, 10.711], [1.652, 7.721, 6.298], [10.722, 7.489, 0.423], [10.306, 7.043, 8.292], [9.056, 3.795, 10.287]], "Y": [[7.879, 8.952, 7.647], [8.019, 0.156, 2.641]]}}, "structure_relaxed_by_dft": {"cubic_cell_side_angstrom": 10.913, "positions_angstrom": {"Hf": [[5.936, 2.259, 10.71], [4.663, 7.524, 7.255], [0.805, 2.673, 8.437], [0.288, 10.196, 7.871], [1.86, 3.048, 3.646], [5.926, 5.393, 9.193], [10.354, 1.193, 5.459], [4.262, 4.206, 1.556], [8.577, 1.457, 8.108], [1.581, 6.155, 3.224], [3.362, 9.071, 2.583], [7.277, 5.623, 6.398], [5.542, 10.175, 4.823], [10.714, 4.727, 6.114], [6.049, 7.618, 1.753], [3.542, 4.725, 6.467], [2.547, 0.059, 5.837], [0.138, 9.432, 3.696], [0.067, 10.855, 0.063]], "O": [[4.451, 0.508, 6.468], [5.249, 4.191, 10.619], [2.409, 2.106, 9.41], [6.002, 0.95, 3.663], [3.036, 6.885, 6.222], [8.645, 4.431, 5.308], [8.122, 5.127, 9.966], [2.244, 1.265, 4.373], [3.564, 9.764, 4.56], [1.01, 9.79, 9.6], [9.234, 3.754, 0.929], [0.276, 2.968, 5.008], [8.068, 7.485, 5.777], [6.761, 0.595, 0.584], [0.674, 6.687, 7.152], [6.603, 6.87, 10.755], [4.501, 3.018, 6.768], [8.422, 1.753, 5.351], [9.197, 6.781, 0.785], [5.764, 9.034, 6.461], [6.538, 6.985, 7.946], [4.095, 2.986, 3.313], [8.634, 2.635, 3.065], [6.785, 1.266, 7.212], [0.072, 5.556, 4.395], [7.5, 9.639, 4.419], [5.407, 9.227, 2.972], [9.912, 0.21, 3.665], [10.481, 0.969, 9.2], [9.368, 10.887, 6.991], [3.614, 10.714, 10.254], [5.108, 5.888, 1.891], [1.552, 9.787, 2.393], [10.464, 3.759, 9.573], [1.56, 4.115, 7.221], [5.342, 5.825, 5.913], [4.013, 2.087, 0.6], [0.354, 2.79, 2.368], [9.49, 8.268, 3.54], [8.194, 10.532, 9.421], [5.138, 1.706, 9.006], [10.08, 8.538, 7.603], [2.371, 4.568, 2.13], [3.927, 8.34, 8.915], [0.775, 6.941, 1.58], [3.207, 7.287, 3.122], [8.679, 7.564, 9.207], [0.528, 10.323, 5.449], [0.093, 6.992, 9.793], [9.545, 1.106, 1.163], [6.08, 2.969, 1.839], [7.496, 9.196, 1.001], [6.507, 3.391, 4.416], [6.812, 4.331, 7.82], [10.391, 9.066, 0.734], [4.304, 8.603, 0.717], [9.945, 2.681, 7.216], [7.952, 2.603, 9.805], [1.984, 9.138, 6.988], [4.196, 5.646, 8.264], [7.158, 7.168, 3.306], [2.522, 4.667, 4.727], [5.936, 9.567, 9.766], [1.203, 1.054, 7.095], [1.644, 0.917, 0.668], [9.418, 5.782, 7.494], [1.157, 7.89, 4.72]], "Si": [[4.348, 9.289, 10.129], [5.641, 2.509, 3.349], [2.924, 1.226, 10.656], [9.781, 2.573, 1.884], [8.076, 8.078, 4.263], [8.105, 3.092, 4.549], [8.193, 6.689, 10.469], [5.223, 1.689, 7.378], [7.169, 10.169, 10.642], [1.628, 7.693, 6.269], [10.664, 7.481, 0.457], [10.239, 7.027, 8.29], [9.027, 3.794, 10.258]], "Y": [[7.824, 8.96, 7.621], [7.977, 0.081, 2.596]]}}, "run_times": ["melt and quench on the learned potential PET-MAD-S 1.6 (with VASP's single points, to correct its pressure), 6 runs (98 to 101 atoms): 5,894 to 10,644 s each on 4 vCPUs (AMD EPYC).", "r²SCAN+rVV10 relaxation in VASP, 6 runs (98 to 101 atoms): 284 to 994 s each on 16 vCPUs (AMD EPYC, Intel Xeon).", "r²SCAN response to a field in VASP, 4 runs (98 to 101 atoms): 1,356 to 2,168 s each on 16 vCPUs (AMD EPYC, Intel Xeon).", "r²SCAN+rVV10 force constants in VASP, 4 runs (98 to 101 atoms): 772 to 1,428 s each on 16 vCPUs (AMD EPYC).", "r²SCAN+rVV10 elastic constants in VASP, 6 runs (98 to 101 atoms): 463 to 1,223 s each on 16 vCPUs (AMD EPYC, Intel Xeon).", "HSE06 levels in VASP, 4 runs (98 to 101 atoms): 163 to 280 s each on 16 vCPUs (AMD EPYC, Intel Xeon).", "r²SCAN optical spectrum in VASP, 4 runs (98 to 101 atoms): 575 to 790 s each on 16 vCPUs (AMD EPYC, Intel Xeon)."]}